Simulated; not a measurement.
{"formula": "Ni3Pt3Ga2", "space_group": "Pmmm", "property": "magnetocrystalline anisotropy and orbital moments", "method": {"name": "r²SCAN with spin–orbit coupling, in the projected form, by second variation, summed by tetrahedra", "program": "dft", "known_error": "On 20 ferromagnetic metals in our tests, given their measured structures and orders, it had the measured easy direction for 16 and the anisotropy constant within a factor of two for 10, but another order can reverse its sign. r²SCAN has no unique form for spins that can tilt. On 60 random magnets with small cells, in the DFT code but with smearing, older PAW data and coarser k-meshes, the spin–orbit part in its multicollinear form, which we trust less, differed from the projected form's by a median of 21%, and had the other sign for 6. In the projected form, second variation came within 10% of self-consistent runs for 56 of the 58 of those that had both."}, "notes": ["The anisotropy field is 2K/M, the magnetic hardness is √(K/μ₀M²), and the bound on the energy product is for a coercivity as large as that field.", "With so heavy an element, second variation can be a third off a self-consistent result.", "The anisotropy is for 0 K, and includes the dipolar energy. We haven't tested the orbital moments against measurements.", "An element's sites are numbered as they come in the structure.", "The remaining notes are on the crystal's structure and ground state.", "r²SCAN can give a metal moments that are too large, or that the real one lacks, and can choose the wrong order."], "caution": "The crystal's structure or ground state is in some doubt; see the notes after the results.", "structure": {"cell": {"a": 3.807, "b": 3.834, "c": 7.218}, "sites": [["Ni", "1a", 0, 0, 0], ["Ni", "2s", 0.5, 0, 0.2433], ["Pt", "1c", 0, 0, 0.5], ["Pt", "1f", 0.5, 0.5, 0], ["Pt", "1h", 0.5, 0.5, 0.5], ["Ga", "2r", 0, 0.5, 0.2438]], "relaxed_in": "r²SCAN", "starting_structure": "a calculated one from the Alexandria database"}, "values": {"anisotropy_constant_MJ_per_m3": 1.2, "anisotropy_energy_meV_per_magnetic_atom": 0.26, "easy_axis": "b", "hard_axis": "c", "direction_is_clear_of_the_k_point_error": true, "anisotropy_field_T": 14, "magnetic_hardness_parameter": 5.9, "bound_on_the_energy_product_kJ_per_m3": 9, "spin_magnetisation_T": 0.21, "orbital_moments_μB": {"spins along b": {"Ni1": 0.022, "Ni2": 0.01, "Pt1": 0.041, "Pt2": 0.031, "Pt3": 0.016}, "spins along a": {"Ni1": 0.026, "Ni2": -0.008, "Pt1": 0.03, "Pt2": 0.048, "Pt3": 0.028}}}, "ground_state": {"method": "r²SCAN", "program": "dft", "energy_above_hull_meV_per_atom": 14, "magnetic_order": "ferromagnetic", "kind_of_order_is_decided_in_this_method": false}, "notes_on_the_results": {"notes": ["Spin–orbit coupling is added to the collinear state by second variation. In r²SCAN the spin moments within atomic spheres are Ni1 0.57, Ni2 0.63, Pt1 0.12, Pt2 0.14, Pt3 0.10 μB.", "The easiest direction is b. Spins along a cost 0.262 meV per magnetic atom more, and along c, the hardest, 0.857. The barrier between the first two is K = 1.20 MJ/m³, to within about 0.11 from the k-points and how they are summed.", "In meV per magnetic atom, the energy along a less that along b is made of +0.269 from spin–orbit coupling in second variation with smearing, −0.005 from removing the smearing and −0.001 from the dipolar fields between the atoms (without a sample's shape). Half the change in each element's spin–orbit energy is Ni −0.018, Pt +0.332, Ga −0.002. That splits what two elements cause together equally between them, and would add up to the first part if second order were exact.", "Orbital moments are means over a site's atoms, projected on orthogonalised (Löwdin) atomic orbitals, in second variation, and positive where parallel to the atom's spin.", "The dipolar part is summed over the spin density of the run without spin–orbit coupling. It leaves out each atom's field on itself, taking an atom to be all the points that lie nearest to it.", "In its projected form, r²SCAN sees the spin density only along the direction that is being tested, so a tilt of the spins away from that direction has no exchange field.", "The finest k-mesh has 13,230 points. The directions' energies are summed on it by tetrahedra, which have no smearing but converge more slowly with the k-mesh. The density, the spin and orbital moments and the elements' shares have a Gaussian smearing of 0.1 eV. The PAW data and the cutoff, of 627 eV, are the defaults of the DFT code.", "The remaining notes are on the crystal's structure and ground state.", "The magnetic order is undecided, since the lowest states are too close to rank with confidence."]}, "run_times": {"this_property": ["r²SCAN single point (8 atoms, 490 k-points, spin-polarised): 64 s on 4 vCPUs (Intel Xeon).", "NumPy and SciPy, dipolar sum over the spin density: 6 s on 4 vCPUs (Intel Xeon).", "r²SCAN single point with force-theorem magnetic anisotropy, continued from the converged state, 2 runs (8 atoms, 490 k-points, spin-polarised): 9.6 min (3,920-point k-mesh for the non-self-consistent bands) and 19 min (13,230-point k-mesh for the non-self-consistent bands) on 4 vCPUs (Intel Xeon).", "Together these used 2.0 vCPU-hours."]}}